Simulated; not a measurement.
{"molecule": "CHClI2", "what": "The cross section and rate for the ionisation of chlorodiiodomethane by electrons, with its polarisability, in the gas", "formula": "CHClI2", "about": "Each species is calculated as one molecule in vacuum, in its lowest form found. Molecules are chosen to fill series, and some have never been made.", "series": ["The ions of CClI2X, in the gas", "The ions of CHI2X, in the gas", "The ions of CHClX2, in the gas", "The ions of CHClIₙ, in the gas"], "method": {"structure": "The lowest form found of the neutral, a singlet, from starts that the learned potential OrbMol-v2 proposed. It was relaxed in ωB97X-D3(BJ), in PySCF.", "cross_section": "The binary-encounter-Bethe (BEB) model of Kim and Rudd (Phys. Rev. A 50, 3954), a formula with no fitted constant, on the binding and kinetic energies of Hartree–Fock orbitals from PySCF 2.15.1. Those are in def2-TZVP. The level with the largest share (92%) of the orbital that ωB97X-D3(BJ)'s ion lacks is moved to ωB97M-V's vertical ionisation energy, as is any that lies above that, and the others keep Hartree–Fock's energies, which are often too deep. The rates depend strongly on those levels, so they're rougher than the peak. It's the total over all the ions that a collision gives, but leaves out excitation followed by autoionisation. Orbitals of like energies are listed together. Atoms beyond Ne have that basis uncontracted, and SBKJC core potentials, after Huo and Kim (Chem. Phys. Lett. 319, 576). Ionisation from those cores is left out.", "on_G₀W₀'s_levels": "The same sum, on ωB97X-D3(BJ)'s orbitals in that basis, with their binding energies from PySCF's G₀W₀ (density-fitted, by analytic continuation), and with no level moved. Each estimates a band of the photoelectron spectrum, without spin–orbit coupling, though beyond about 20 eV a real band often breaks up into satellites. Levels that DFT puts deeper than 40 eV only keep DFT's energies, and are marked so. A level's make-up is Löwdin's, in the free atoms' orbitals.", "dipole_and_polarisability": "ωB97M-V without its VV10 term, in PySCF, with all electrons in x2c-TZVPPall and diffuse functions. The polarisability is the electronic part alone, from the dipole in small static fields."}, "checks_against_measurements": ["On 13 measured peak cross sections of main-group molecules (etchants, CO2 and halides of Si, Ga, Ge and Sn), BEB on Hartree–Fock's levels is off by a mean of 1.54 Å² (20.6%), and it misses the limits that were set beforehand (20% in values, 50% in their differences, and 85% of those with the right sign). Its mean signed error is -9.8%, and its largest is 3.71 Å². Its differences between related molecules are 38% off, and 10 of the 11 that are clearly not zero have the right sign. On those 13, BEB on G₀W₀'s levels is off by 22.7%, and misses the limits too. On 7 more (alcohols, oxides of nitrogen and C2H2), which are too few to judge, the two are off by 12.5% and 20.6%, or 16.1% and 19.5% with a rough value for SiMe4.", "The rates, and the cross sections away from the peak, aren't checked.", "On 240 measured photoelectron bands up to 20 eV, of 50 small closed-shell molecules with no metal (matched in order), G₀W₀ is off by a mean of 0.24 eV (1.6%) and at most 1.0 eV, which passes the limit of 3% that was set beforehand. On 58 measured first bands of closed shells, many with heavy atoms, G₀W₀ is off by a mean of 0.15 eV (1.3%) and at most 0.5 eV, which passes the limit of 3% that was set beforehand. Radicals' aren't checked.", "On 16 measured polarisabilities (of hydrides, halides, three metallocenes and OsO4), ωB97M-V is off by a mean of 0.31 Å³ (3.6%), which passes the limit of 6% that was set beforehand, as do its trends. It had no case like this one, so this counts as unchecked."], "vertical_ionisation_energy_eV": {"ωB97M-V": 9.39, "PBE0-D3(BJ)": 9.13, "r²SCAN-D4": 9.0, "B2GP-PLYP-D3(BJ)": 9.24, "CCSD(T)": 9.36}, "Hartree–Fock_orbitals_[binding_eV,kinetic_eV,electrons]": [[9.9, 15.0, 2, "moved to the ionisation energy"], [10.5, 14.8, 4], [10.9, 15.3, 2], [12.0, 22.6, 2], [12.7, 23.5, 2], [15.2, 20.5, 2], [15.5, 23.0, 2], [17.4, 25.1, 2], [22.2, 23.3, 2], [24.7, 11.7, 2], [27.1, 18.7, 2], [32.1, 19.4, 2], [310.0, 436.3, 2]], "BEB_cross_section_Å²": {"10 eV": 0.138, "12 eV": 1.31, "15 eV": 3.84, "20 eV": 7.64, "30 eV": 12.1, "50 eV": 15.1, "70 eV": 15.2, "100 eV": 14.1, "200 eV": 10.5, "500 eV": 5.84, "1000 eV": 3.46}, "its_peak": {"eV": 60, "Å²": 15.3}, "BEB_rate_coefficient_for_Maxwellian_electrons_m³_per_s": {"kT = 2 eV": {"value": 6.5e-16, "with_the_methods'_highest_and_lowest_ionisation_energies": [6.5e-16, 7.3e-16]}, "kT = 3 eV": {"value": 4.9e-15, "with_the_methods'_highest_and_lowest_ionisation_energies": [4.9e-15, 5.2e-15]}, "kT = 5 eV": {"value": 2.8e-14, "with_the_methods'_highest_and_lowest_ionisation_energies": [2.8e-14, 2.9e-14]}, "kT = 10 eV": {"value": 1.3e-13, "with_the_methods'_highest_and_lowest_ionisation_energies": [1.3e-13, 1.3e-13]}}, "on_G₀W₀'s_levels": {"G₀W₀_levels_[binding_eV,kinetic_eV,electrons,make-up]": [[9.6, 15.3, 2, "98% I 5p"], [10.1, 15.4, 4, "92% I 5p"], [10.5, 16.3, 2, "84% I 5p"], [11.5, 22.4, 2, "57% Cl 3p, 34% I 5p"], [11.9, 22.8, 2, "75% Cl 3p"], [14.3, 20.8, 2, "30% I 5p, 30% Cl 3p"], [14.6, 23.4, 2, "31% C 2p, 28% Cl 3p"], [16.1, 25.4, 2, "41% C 2p, 30% Cl 3p"], [19.9, 25.4, 2, "37% I 5s"], [21.8, 11.9, 2, "82% I 5s"], [23.5, 17.3, 2, "43% I 5s, 23% Cl 3s"], [27.2, 20.0, 2, "52% Cl 3s, 25% C 2s"], [283.8, 435.9, 2, "100% C 1s", "DFT's"]], "BEB_cross_section_Å²": {"10 eV": 0.0899, "12 eV": 1.56, "15 eV": 4.37, "20 eV": 8.47, "30 eV": 13.4, "50 eV": 16.5, "70 eV": 16.5, "100 eV": 15.2, "200 eV": 11.3, "500 eV": 6.24, "1000 eV": 3.7}, "its_peak": {"eV": 59, "Å²": 16.6}, "BEB_rate_coefficient_for_Maxwellian_electrons_m³_per_s": {"kT = 2 eV": 7.4e-16, "kT = 3 eV": 5.5e-15, "kT = 5 eV": 3.2e-14, "kT = 10 eV": 1.4e-13}, "agreement": "Its first level, at 9.57 eV, is within 1% of ωB97M-V's vertical ionisation energy without its spin–orbit shift. Its peak is 9% above that on Hartree–Fock's levels, and its rate at kT = 3 eV is 13% above theirs."}, "in_ωB97M-V": {"dipole_moment_D": 0.79, "mean_polarisability_Å³": 14.3}, "atoms_in_ωB97X-D3(BJ)_Å": "C 0.000 0.000 0.000; H 0.794 -0.578 -0.454; Cl 0.533 1.666 0.114; I -0.355 -0.837 1.910; I -1.693 -0.192 -1.253", "run_times": ["ωB97X-D3(BJ) relaxations of a neutral species, with its vibrations, and its single points in four functionals and with spin–orbit coupling, and its ions at that structure, its Hartree–Fock orbitals and its dipole in small fields, in PySCF (5 atoms): 424 s on 4 vCPUs (AMD EPYC).", "ωB97X-D3(BJ) single points of a neutral and its cation, with the neutral's Hartree–Fock orbitals and G0W0 levels, in PySCF (5 atoms): 66 s on 4 vCPUs (AMD EPYC)."]}